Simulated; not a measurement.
{"formula": "Hf2V3Al", "space_group": "R-3m", "property": "plasma frequency and Fermi velocity", "method": {"name": "r²SCAN", "program": "The DFT code and BoltzTraP2 26.3.1", "known_error": "In our tests on 28 metals, its plasma frequencies missed the measured ones by 13% in the median and were mostly too high, most of all in the magnets Fe and FeSn, at 1.7 and 2.6 times the measured."}, "notes": ["BoltzTraP2 interpolated the bands from 746 irreducible k-points. The sums over the Fermi surface are at 300 K, without spin–orbit coupling. The plasma frequency is Drude's, unscreened. All electrons are taken to have one mean free path λ, which isn't calculated. Correlations that make electrons heavier are left out.", "These are the figures of the magnetic order that is given, and can change much with that order.", "The remaining notes are on the crystal's structure and ground state.", "r²SCAN can give a metal moments that are too large, or that the real one lacks, and can choose the wrong order."], "caution": "The crystal's structure or ground state is in some doubt; see the notes after the results.", "structure": {"cell": {"a": 5.156, "c": 13.288}, "sites": [["Hf", "6c", 0, 0, 0.378], ["V", "9d", 0.5, 0, 0.5], ["Al", "3a", 0, 0, 0]], "relaxed_in": "r²SCAN", "starting_structure": "a calculated one from the Alexandria database"}, "values": {"plasma_frequency_eV": 1.71, "rms_fermi_velocity_1e5_m_per_s": 1.37, "resistivity_times_mean_free_path_1e-16_ohm_m2": 24.8, "lowest_plasma_frequency_eV": 1.67, "highest_plasma_frequency_eV": 1.79, "resistivity_times_mean_free_path_along_best_axis_1e-16_ohm_m2": 22.9, "resistivity_times_mean_free_path_along_worst_axis_1e-16_ohm_m2": 25.9}, "ground_state": {"method": "r²SCAN", "program": "dft", "energy_above_hull_meV_per_atom": 48, "magnetic_order": "antiferromagnetic"}, "notes_on_the_results": {"notes": ["The plasma frequency is 1.67 eV in the ab plane and 1.79 along c, with a root mean square of 1.71. On their own k-mesh, these sums have 1.01 states per eV and atom at the Fermi level.", "The resistivity times λ is 25.9 × 10⁻¹⁶ Ω m² in the ab plane and 22.9 along c, with a harmonic mean of 24.8.", "The remaining notes are on the crystal's structure and ground state.", "In its magnetic order, a distortion strains the crystal by up to 1.5% and shifts atoms by up to 0.09 Å, which is averaged out in the structure that is given."]}, "run_times": {"this_property": ["r²SCAN single point with band energies, 6 runs (12 atoms, 512 k-points, spin-polarised): from 68 s (bands at 115 k-points) to 1.9 min (bands at 270 k-points) on 16 vCPUs (AMD EPYC), summing to 9.5 min.", "BoltzTraP2, band interpolation and Boltzmann transport, 3 runs (12 atoms, 18 bands): from 5 s (115 irreducible k-points) to 6 s (746 irreducible k-points) on 4 vCPUs (AMD EPYC), summing to 17 s.", "Together these used 2.6 vCPU-hours."]}}